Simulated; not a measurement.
{"formula": "PdN2", "space_group": "Pa-3", "property": "phonon-limited electrical resistivity", "method": {"name": "An attempt at harmonic phonons and their coupling to the electrons by linear response in r²SCAN, without spin–orbit coupling", "program": "dft", "known_error": "In our tests it gave 0.35 to 1.6 times the measured resistivities of 37 compounds, and typically 0.85 times."}, "caution": "The crystal's structure or ground state is in some doubt; see the notes after the results.", "values": {"resistivity_300K_microohm_cm": null}, "structure": {"cell": {"a": 5.03}, "sites": [["Pd", "4a", 0, 0, 0], ["N", "8c", 0.4304, 0.4304, 0.4304]], "relaxed_in": "r²SCAN", "starting_structure": "a calculated one from the Materials Cloud three-dimensional crystals database, as copied in the data set Massive Atomic Diversity"}, "ground_state": {"method": "r²SCAN", "program": "dft", "energy_above_hull_meV_per_atom": 433, "magnetic_order": "none"}, "notes_on_the_results": {"notes": ["No value is given. On its mesh of k-points, and without spin–orbit coupling, r²SCAN gives it a gap of about 0.3 eV, so the linear response wasn't started. The crystal may be a semiconductor, or a semimetal whose small pockets that mesh misses.", "The remaining notes are on the crystal's structure and ground state.", "Another structure of this formula, one from the Materials Project in space group Immm, lies 69 meV per atom below the crystal.", "The ground state's bands, in r²SCAN, touch or overlap only slightly, and that functional can close a real gap."]}, "run_times": {"this_property": ["r²SCAN single point, 2 runs (12 atoms): 3 s (5×5×5 k-mesh) and 7 s (432 k-points) on 4 vCPUs.", "r²SCAN relaxation (12 atoms, 128 k-points, 5 steps): 7 s on 16 vCPUs (AMD EPYC).", "r²SCAN relaxation (12 atoms, 432 k-points, 5 steps): 13 s on 4 vCPUs (Intel Xeon 6975P-C).", "Together these used 3.4 vCPU-minutes."]}}